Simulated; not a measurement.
{"formula": "Sr2Ag2BiSb", "space_group": "P-6m2", "property": "Bader charges", "method": {"name": "r²SCAN+rVV10, with Bader's analysis of the density", "program": "our DFT code", "known_error": "In our tests on over 100 crystals, our DFT code's and VASP's mean charges of an element differed by 0.01 e in the median, and by about 0.3 e at most, in perchlorates, where our DFT code's match a calculation with all the electrons."}, "notes": ["A Bader charge is not an oxidation state: in a salt it's usually smaller, and in an alloy it also counts how the atoms share the space.", "Our own script averages the atoms' charges, and gives any maximum of the density on a bond between two like atoms of a non-metal or metalloid to those atoms.", "Electrons between the atoms, as in an electride, count as an atom's unless the density has a maximum there.", "The values leave out spin–orbit coupling."], "caution": "The crystal's structure or ground state is in some doubt; see the notes after the results.", "values": {"mean_charges_e": {"Sr": 1.43, "Ag": -0.39, "Bi": -1.0, "Sb": -1.08}, "mean_basin_volumes_Å3": {"Sr": 20.4, "Ag": 26.4, "Bi": 40.0, "Sb": 39.1}}, "structure": {"cell": {"a": 4.821, "c": 8.579}, "sites": [["Sr", "2g", 0, 0, 0.2471], ["Ag", "1c", "1/3", "2/3", 0], ["Ag", "1f", "2/3", "1/3", 0.5], ["Bi", "1d", "1/3", "2/3", 0.5], ["Sb", "1e", "2/3", "1/3", 0]], "relaxed_in": "r²SCAN+rVV10", "starting_structure": "a calculated one from the Open Quantum Materials Database"}, "ground_state": {"method": "r²SCAN+rVV10", "program": "our DFT code", "energy_above_hull_meV_per_atom": 4, "magnetic_order": "none"}, "notes_on_the_results": {"notes": ["The remaining notes are on the crystal's structure and ground state.", "The crystal's relaxation began in space group P3m1 with 6 atoms in the primitive cell, and ended within 0.03 Å of the higher symmetry of space group P-6m2.", "The ground state's bands, in r²SCAN+rVV10, touch or overlap only slightly, and that functional can close a real gap."]}, "run_times": {"this_property": ["Our DFT code, r²SCAN+rVV10 single point with Bader charges (6 atoms, 600 k-points): 34 s on 4 vCPUs (AMD EPYC)."]}}